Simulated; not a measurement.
{"formula": "KAgTe", "space_group": "P6_3/mmc", "property": "Bader charges", "method": {"name": "r²SCAN+rVV10, with Bader's analysis of the density", "program": "our DFT code", "known_error": "In our tests on over 100 crystals, our DFT code's and VASP's mean charges of an element differed by 0.01 e in the median, and by about 0.3 e at most, in perchlorates, where our DFT code's match a calculation with all the electrons."}, "notes": ["A Bader charge is not an oxidation state: in a salt it's usually smaller, and in an alloy it also counts how the atoms share the space.", "Our own script averages the atoms' charges, and gives any maximum of the density on a bond between two like atoms of a non-metal or metalloid to those atoms.", "The values leave out spin–orbit coupling.", "The remaining notes are on the crystal's structure and ground state.", "r²SCAN+rVV10 puts Cu's and Ag's filled d levels too high, so such a compound's gap is typically 0.6 to 1.1 eV too narrow, and can close.", "With spin–orbit coupling a gap in r²SCAN+rVV10 is usually too narrow, so it needn't be nearer the real one than the gap without."], "structure": {"cell": {"a": 4.777, "c": 9.314}, "sites": [["K", "2a", 0, 0, 0], ["Ag", "2c", "1/3", "2/3", 0.25], ["Te", "2d", "1/3", "2/3", 0.75]], "relaxed_in": "r²SCAN+rVV10", "starting_structure": "a calculated one, made by putting other elements into a structure from the Materials Project or the Crystallography Open Database and relaxing it with the learned potential PET-OMat"}, "values": {"mean_charges_e": {"K": 0.79, "Ag": 0.0, "Te": -0.79}, "mean_basin_volumes_Å3": {"K": 21.2, "Ag": 27.4, "Te": 43.5}}, "ground_state": {"method": "r²SCAN+rVV10", "program": "our DFT code", "energy_above_hull_meV_per_atom": 0, "magnetic_order": "none"}, "run_times": {"this_property": ["Our DFT code, r²SCAN+rVV10 single point with Bader charges (6 atoms, 256 k-points): 29 s on 4 vCPUs (Intel Xeon)."]}}